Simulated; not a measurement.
{"formula": "Cu3NiCr8S16", "space_group": "R3m", "property": "magnetic ground state among collinear orders", "method": {"name": "r²SCAN", "program": "dft", "known_error": "On metals of V to Ni other than oxides and halides in our tests, it told rightly whether a magnet has a net moment or is an antiferromagnet in 82 of 96, made strong magnets' net moments 14% too large on average, and gave moments to 13 of 22 that have no magnetic order. Its competing phases and elements may have used one too. Put on one zero, their energies agreed within 0.13 meV per atom in nine of ten, but about one magnetic run in fifty ended in another state."}, "notes": ["The moments are spins alone, and a site's is that within a sphere whose radius is about 0.4 of its atom's shortest bond.", "A label such as Cu1 counts that element's sites, in the structure's order.", "The polarisation is averaged over about 0.1 eV.", "Moments that are too large can reverse the polarisation's sign, as they do in iron.", "In our tests r²SCAN made most magnetic metals' net moments too large, a few by over half. A weak moment can be several times too large, and even a large one may not be real.", "Without a U, r²SCAN can turn an insulating sulfide or selenide with moments into a metal, as r²SCAN did GaV₄S₈ in our tests, though most such metals had no gap in HSE06 either."], "caution": "Some of these results are doubtful; see the notes after them.", "structure": {"cell": {"a": 6.949, "c": 34.074}, "sites": [["Cu", "3a", 0, 0, 0], ["Cu", "3a", 0, 0, 0.125], ["Cu", "3a", 0, 0, 0.4999], ["Ni", "3a", 0, 0, 0.625], ["Cr", "3a", 0, 0, 0.313], ["Cr", "3a", 0, 0, 0.8125], ["Cr", "9b", 0.1661, 0.8339, 0.3957], ["Cr", "9b", 0.1658, 0.8342, 0.8957], ["S", "3a", 0, 0, 0.1913], ["S", "3a", 0, 0, 0.4337], ["S", "3a", 0, 0, 0.6902], ["S", "3a", 0, 0, 0.9338], ["S", "9b", 0.1568, 0.8432, 0.7694], ["S", "9b", 0.1587, 0.8413, 0.2699], ["S", "9b", 0.1765, 0.8235, 0.5221], ["S", "9b", 0.1766, 0.8234, 0.0219]], "relaxed_in": "r²SCAN", "starting_structure": "a calculated one from the Materials Project"}, "values": {"magnetic_order": "ferrimagnetic", "kind_of_order_is_decided_in_this_method": true, "net_moment_μB_per_formula_unit": 19.44, "magnetisation_T": 0.48, "site_moments_μB": {"Cu1": -0.16, "Cu2": -0.19, "Cu3": -0.18, "Ni": -1.23, "Cr1": 2.66, "Cr2": 2.7, "Cr3": 2.68, "Cr4": 2.67, "S1": -0.13, "S2": -0.14, "S3": -0.17, "S4": -0.12, "S5": -0.13, "S6": -0.16, "S7": -0.13, "S8": -0.12}, "spin_polarisation_at_fermi_level_percent": 69, "list_of_orders": [{"order": "the ground state's order (spins opposed in none of the Cr4–Cr4 pairs at 3.46 Å, none of the Cr1–Cr3 pairs at 3.46 Å, none of the Cr2–Cr4 pairs at 3.47 Å, none of the Cr2–Cr3 pairs at 3.49 Å and all of the Cr1–Ni pairs at 4.08 Å)", "energy_meV_per_magnetic_atom": 0}, {"order": "spins opposed in none of the Cr4–Cr4 pairs at 3.46 Å, none of the Cr1–Cr3 pairs at 3.46 Å, none of the Cr2–Cr4 pairs at 3.47 Å, all of the Cr2–Cr3 pairs at 3.49 Å and all of the Cr1–Ni pairs at 4.08 Å", "energy_meV_per_magnetic_atom": 19.4}, {"order": "spins opposed in none of the Cr4–Cr4 pairs at 3.46 Å, none of the Cr1–Cr3 pairs at 3.46 Å, all of the Cr2–Cr4 pairs at 3.47 Å, none of the Cr2–Cr3 pairs at 3.49 Å and all of the Cr1–Ni pairs at 4.08 Å", "energy_meV_per_magnetic_atom": 21}]}, "ground_state": {"method": "r²SCAN", "program": "dft", "energy_above_hull_meV_per_atom": 2}, "notes_on_the_results": {"notes": ["By their coarse meshes of k-points, the list's energies can be several meV off.", "Spins are parallel out to 3.50 Å, and opposed in all of the Cr1–Ni pairs at 4.08 Å and in all of the Cr3–Ni pairs at 4.08 Å.", "This is the lowest state found from 66 collinear starts. The list's distances and energies, per Ni or Cr atom, are from rougher runs with fewer k-points, on the structure relaxed from parallel spins. Some spins of a parallel start turned over by themselves, so there is no relaxed parallel state to compare with. The list leaves out further states, from +22 up.", "It isn't a half-metal: the minority spin has a gap of 0.82 eV, but the Fermi level lies 0.21 eV below it."]}}